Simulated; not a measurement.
{"formula": "NaPuTeSe", "space_group": "R3m", "property": "orbital make-up of the electronic states", "method": {"name": "r²SCAN+rVV10, with Löwdin's projections of the states", "program": "our DFT code", "known_error": "In our tests on 61 crystals, our DFT code and VASP agreed within 0.05 eV on a centre and 1 point on a share nine times in ten, but another choice of orbitals often changes a share by 10 to 60% of itself, and typically moves a centre by 0.1 eV, or by 0.3 for an early metal's d and 0.7 for a metal's p."}, "notes": ["Our DFT code projects the states on free atoms' orbitals, made orthogonal by Löwdin's method, and our own script averages over energy, so counts and shares are approximate.", "A shell's centre is the mean energy of the middle 80% of its filled states, over all its element's atoms, and its marks are the means around their 10% and 90% points. Its count includes its share of the bonds, so a formally empty shell has one too.", "Energies are from the valence-band top, and states are counted down to −12 eV, or −17 for Pu 6d, Te 5s, Te 5p and Se 4p. A shell may have gaps between its marks, so its centre is a mean and needn't be a level. Weight in a distant band can pull a mark far out, and the centre too.", "In reality the 5f states of Pu are much changed by spin–orbit coupling and by correlation, which are left out, so their figures are only a rough guide.", "The shares of the highest filled and the lowest empty state are means over any states that are degenerate with them. Those within 0.3 eV can differ, since a flatter band nearby can outweigh that state.", "The rest of the states lies in shells that aren't named, such as most elements' outer s, or in no orbital, as between the atoms. Most metals' empty p shells aren't projected on, so their neighbours' counts and shares take in part of that weight.", "The d shell of Pu is wide enough to take in part of the neighbours' states, so its weight in the filled states can be too high.", "These states are calculated without spin–orbit coupling, which would split Se 4p and Te 5p, and could mix or swap the make-up of the band edges.", "The remaining notes are on the crystal's structure and ground state.", "A partly filled 5f shell has several states in r²SCAN, and a calculation can end in one that is up to 0.1 eV per atom above the lowest, with another gap and another ranking of the magnetic orders.", "r²SCAN puts the filled 5f levels of plutonium too high and the empty ones too low, so the real gap may be much wider than r²SCAN's.", "The ground state's two gaps alone don't show whether spin–orbit coupling has inverted the bands.", "With spin–orbit coupling a gap in r²SCAN+rVV10 is usually too narrow, unless the bands are inverted, so it needn't be nearer the real one than the gap without.", "r²SCAN+rVV10 can choose the wrong magnetic order, or give one to a crystal that really has none."], "caution": "The crystal's structure or ground state is in some doubt; see the notes after the results.", "values": {"filled_shells": {"Pu 6d": {"electrons_per_atom": 2.1, "centre_eV": null, "lower_mark_eV": null, "upper_mark_eV": -1.6}, "Pu 5f": {"electrons_per_atom": 5.3, "centre_eV": -0.92, "lower_mark_eV": -2.0, "upper_mark_eV": -0.4}, "Te 5s": {"electrons_per_atom": 1.6, "centre_eV": -10.6, "lower_mark_eV": -10.8, "upper_mark_eV": -9.7}, "Te 5p": {"electrons_per_atom": 4.6, "centre_eV": -2.13, "lower_mark_eV": -3.5, "upper_mark_eV": -1.2}, "Se 4p": {"electrons_per_atom": 4.7, "centre_eV": -2.8, "lower_mark_eV": -3.8, "upper_mark_eV": -1.6}}, "shares_within_0.3_eV_of_the_valence_band_top_percent": {"Pu 5f": 66, "Te 5p": 19, "Se 4p": 10, "Pu 6d": 3, "the rest": 2}, "shares_within_0.3_eV_of_the_conduction_band_bottom_percent": {"Pu 5f": 89, "Pu 6d": 4, "Te 5p": 3, "Se 4p": 2, "the rest": 1}, "shares_of_the_highest_filled_state_percent": {"Pu 5f": 53, "Te 5p": 29, "Se 4p": 16, "Pu 6d": 1, "the rest": 1}, "shares_of_the_lowest_empty_state_percent": {"Pu 5f": 96, "Te 5p": 1, "Pu 6d": 1, "the rest": 1}, "other_spins_edge_below_the_valence_band_top_eV": 0.89, "other_spins_edge_above_the_conduction_band_bottom_eV": 1.21, "top_and_bottom_have_opposite_spins": false}, "structure": {"cell": {"a": 4.365, "c": 21.287}, "sites": [["Na", "3a", 0, 0, 0], ["Pu", "3a", 0, 0, 0.4884], ["Te", "3a", 0, 0, 0.2419], ["Se", "3a", 0, 0, 0.7503]], "relaxed_in": "r²SCAN+rVV10", "starting_structure": "a calculated one from the Alexandria database"}, "ground_state": {"method": "r²SCAN+rVV10", "program": "our DFT code", "energy_above_hull_meV_per_atom": 7, "magnetic_order": "ferromagnetic", "kind_of_order_is_decided_in_this_method": false}, "notes_on_the_results": {"notes": ["Part of Pu 6d lies far down, among the s bands, which pull its lower mark down to −11.7 eV, and can pull its centre too, which comes out at −3.97 eV, so neither is given as a value.", "The remaining notes are on the crystal's structure and ground state.", "The ground state's moments on plutonium are the spins alone, without the orbital moments that spin–orbit coupling brings. The real moments on plutonium, and their order, may be quite different, or they may vanish.", "The gap depends on the magnetic order: on the k-points of the final runs in r²SCAN+rVV10, an order with opposed spins at +14.0 meV per Pu has a gap about 0.3 eV wider than the given order's.", "A distortion to a lower symmetry strains the crystal by up to 0.2% and shifts atoms by up to 0.01 Å, which is averaged out in the structure that is given."]}, "run_times": {"this_property": ["Our DFT code, r²SCAN+rVV10 single point with density of states (16 atoms, 4×4×4 k-mesh, 8×8×8 k-mesh for the density of states, spin-polarised): 15 min on 16 vCPUs (Intel Xeon)."]}}